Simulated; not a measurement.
{"formula": "Pd3Ag", "space_group": "Imm2", "property": "orbital make-up of the electronic states", "method": {"name": "r²SCAN, with Löwdin's projections of the states", "program": "our DFT code", "known_error": "In our tests on 61 crystals, our DFT code and VASP agreed within 0.05 eV on a centre and 1 point on a share nine times in ten, but another choice of orbitals often changes a share by 10 to 60% of itself, and typically moves a centre by 0.1 eV, or by 0.3 for an early metal's d and 0.7 for a metal's p."}, "notes": ["Our DFT code projects the states on free atoms' orbitals, made orthogonal by Löwdin's method, and our own script averages over energy, so counts and shares are approximate.", "A shell's centre is the mean energy of the middle 80% of its filled states, over all its element's atoms, and its marks are the means around their 10% and 90% points. Its count includes its share of the bonds, so a formally empty shell has one too.", "Energies are from the Fermi level, and states are counted down to −12 eV. A shell may have gaps between its marks, so its centre is a mean and needn't be a level. Weight in a distant band can pull a mark far out, and the centre too.", "Densities of states are of both spins, and are converged to about 5%, except beside narrow peaks and in dips. Those at the Fermi level are averaged over about 0.1 eV, so beside a steep edge they take in its tail.", "The rest of the states lies in shells that aren't named, such as most elements' outer s, or in no orbital, as between the atoms. Most metals' empty p shells aren't projected on, so their neighbours' counts and shares take in part of that weight."], "caution": "The crystal's structure or ground state is in some doubt; see the notes after the results.", "structure": {"cell": {"a": 2.769, "b": 9.205, "c": 4.866}, "sites": [["Pd", "2a", 0, 0, 0], ["Pd", "4d", 0, 0.2526, 0.3223], ["Ag", "2b", 0, 0.5, 0.9967]], "relaxed_in": "r²SCAN", "starting_structure": "a calculated one from the Alexandria database"}, "values": {"filled_shells": {"Pd 4d": {"electrons_per_atom": 9.3, "centre_eV": -2.24, "lower_mark_eV": -4.4, "upper_mark_eV": -0.5}, "Ag 4d": {"electrons_per_atom": 9.8, "centre_eV": -4.15, "lower_mark_eV": -5.3, "upper_mark_eV": -1.8}}, "states_at_the_fermi_level_per_eV_per_atom": 1.05, "mean_states_per_eV_per_atom_in_ranges_from_the_fermi_level": {"−1.5 to 0 eV": 1.81, "−0.3 to 0 eV": 1.37, "0 to 0.3 eV": 0.76, "0 to 1.5 eV": 0.35}, "shares_at_the_fermi_level_percent": {"Pd 4d": 90, "Ag 4d": 2, "the rest": 8}, "states_at_the_fermi_level_per_eV_per_atom_of_its_element": {"Pd 4d": 1.26, "Ag 4d": 0.069}}, "ground_state": {"method": "r²SCAN", "program": "our DFT code", "energy_above_hull_meV_per_atom": 26, "magnetic_order": "ferromagnetic", "kind_of_order_is_decided_in_this_method": false}, "notes_on_the_results": {"notes": ["Within 1.5 eV of the Fermi level the density of states, per eV and atom and averaged over about 0.1 eV, is highest (2.38) at −0.70 eV. Within 1.5 eV of the Fermi level it is lowest (0.24) at +0.95 eV.", "The remaining notes are on the crystal's structure and ground state.", "Another structure of this formula, one built by analogy with a form of Pd₃Au, in space group Pm-3m, lies 16 meV per atom below the crystal.", "The magnetic order is undecided, since the lowest states are too close to rank with confidence. DFT often gives a metal weak moments that the real one lacks, so this one's may not be real."]}, "run_times": {"this_property": ["Our DFT code, r²SCAN single point with density of states, 3 runs (4 atoms, 25×25×25 k-mesh for the density of states, spin-polarised): from 3.2 min (13×13×13 k-mesh) to 4.5 min (20×20×20 k-mesh) on 16 vCPUs (Intel Xeon), summing to 11 min."]}}